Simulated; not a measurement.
{"formula": "MgAg3Al2", "space_group": "P6_3/mmc", "property": "optical response and colour of a metal", "method": {"name": "r²SCAN", "program": "dft", "known_error": "In our tests on 21 metals, its reflectance near 633 nm missed the measured one by 4 percentage points in the median, but by 19 to 28 in copper, TiN and AuAl₂, and in an earlier test by 38 in VN."}, "notes": ["The spectrum is that of independent particles, without local fields or spin–orbit coupling. The free electrons' damping isn't calculated, but taken as 0.1 eV. The transitions between bands are smeared by 0.1 eV, and their lifetimes, which would smooth peaks and dips, are left out.", "A reflectance is a flat surface's at normal incidence, and the colour is that of its mirror reflection in daylight. They and ε are means over polarisations. The film is free-standing and has that mean ε, and the sunlight is AM1.5G. The sphere is far smaller than the wavelength, and a value for a range is a mean over photon energy. The dip is the lowest clear local minimum from 390 to 750 nm, and its place is only rough.", "r²SCAN puts the filled d bands of Ag too high, so any transitions from them begin too low, in a true metal by some tenths of an eV.", "The lowest plasmon is taken as the first energy at which ε₁ rises through zero with an ε₂ under 2, or under 5 if that zero is sharp. The strongest peak of energy loss can lie far higher. Over 8 eV ε₁ often grazes zero, so the plasmon can be many eV wide, and another zero could have counted. Its energy hasn't been tested against measurement."], "values": {"unscreened_plasma_energy_of_free_electrons_eV": 6.87, "least_unscreened_plasma_energy_over_polarisations_eV": 6.72, "polarisation_of_plasmon_and_onset": "none, as they are those of the mean ε", "lowest_plasmon_eV": 11.57, "interband_onset_eV": null, "reflectance_percent": {"450 nm": 74, "550 nm": 70, "633 nm": 71, "650 nm": 71}, "permittivity_at_633_nm": {"ε1": -16, "ε2": 20}, "dip_in_reflectance": {"wavelength_nm": 510, "reflectance_percent": 69}, "interband_ε2": {"0.5 eV": 74, "0.75 eV": 75, "1 eV": 47, "1.25 eV": 24, "1.5 eV": 21, "2 eV": 19, "3 eV": 9.8, "5 eV": 2.3}, "plasmonic_quality_−ε1/ε2_at_633_nm": 0.79, "colour_CIELAB": {"L*": 87, "a*": 3, "b*": -3, "C*": 4}, "sunlight_absorbed_by_an_opaque_piece_percent": 24, "daylight_through_a_10_nm_film_percent": 20, "width_of_hyperbolic_range_eV": 0.0, "absorption_of_a_small_sphere_in_water_um2_per_um3": {"400 to 700 nm": 10, "700 to 1350 nm": 3.4}, "mean_interband_ε2_from_800_to_2500_nm": 47}, "structure": {"cell": {"a": 4.541, "c": 11.54}, "sites": [["Mg", "2b", 0, 0, 0.25], ["Ag", "2a", 0, 0, 0], ["Ag", "4f", "1/3", "2/3", 0.1258], ["Al", "4f", "1/3", "2/3", 0.6136]], "relaxed_in": "r²SCAN", "starting_structure": "a calculated one from the Alexandria database"}, "ground_state": {"method": "r²SCAN", "program": "dft", "energy_above_hull_meV_per_atom": 62, "magnetic_order": "none"}, "notes_on_the_results": {"notes": ["The free electrons' plasma energy is 6.87 eV (6.9 across c and 6.7 along c). With the transitions between bands, the lowest plasmon lies at 11.57 eV, where the mean ε₁ rises through zero and ε₂, with the free electrons' part, is 1.3.", "The mean ε₂ of the transitions between bands is already over 1 at 0.3 eV, the lowest energy that is looked at, so no onset is given. A clear window, in which it stays under 1 just above the plasmon, is looked for only where the plasmon lies under 5 eV.", "At 633 nm, by axis, ε is −9.1 + 23i across c and −29 + 15i along c. Depending on the polarisation, it reflects 64% across c and 85% along c, a contrast of 21 points.", "The absorption of a small sphere of it in water has no strong, clear peak between 0.5 and 5 eV, but rises to 233 μm² per μm³ by 5 eV. The sphere's plasmon needs ε₁ near −3.5 and a small ε₂."]}, "run_times": {"this_property": ["r²SCAN single point with independent-particle optics (12 atoms, 400 k-points, 138 bands, k·p interpolation between the k-points): 4.4 min on 4 vCPUs (Intel Xeon)."]}}